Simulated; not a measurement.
{"property": "hyperfine couplings of a paramagnetic defect, as ESR and ENDOR would see them", "host": "monoclinic HfO₂", "formula": "HfO2", "defect": "La on a site of Hf next to Y on a site of Hf", "symbol": "La_Hf–Y_Hf", "charge": -1, "spin_S": "1/2", "method": "Every coupling is calculated by DFT, and not measured, in the plane-wave PAW program VASP 6.6.1 (a patched build), with the tensors as in Szász, Hornos, Marsman and Gali (Phys. Rev. B 88, 075202). Each is under its method's name: the screened hybrid HSE06; DD-PBE0, an unscreened hybrid with a share of 1/ε∞ = 0.22 of exact exchange (with ε∞ from r²SCAN in our DFT code); the meta-GGA r²SCAN; or the GGA PBEsol. With less exact exchange a trapped carrier tends to spread further. The cell has 144 sites, on r²SCAN's lattice from our DFT code, with the Γ point alone, a cutoff of 400 eV and the PAW files Hf_sv, La_GW, O and Y_sv. The starting structure and the spin came from an earlier search over sites, shapes and spins, in r²SCAN and HSE06 in our DFT code. HSE06 relaxed it at that spin, aiming at forces under 0.05 eV/Å. Each method was then made self-consistent at that one structure and spin, from HSE06's orbitals. The contact term includes VASP's perturbative term for the core's polarisation at O, which VASP finds with a GGA's potential in every method. It leaves out the frozen core's polarisation at Hf, La and Y. No quadrupole coupling is given for La and Hf, as the field gradient there depends too much on the PAW file or on spin–orbit coupling. The calculation is scalar-relativistic, with no spin–orbit coupling, and so has no g shift and no orbital term. It has no vibrations either. Nuclear spins, moments and abundances are from EasySpin's table, after Stone (IAEA INDC(NDS)-0658 and 0650).", "lab_check": "For nuclei other than transition-metal guests' own, the method passed its check against 73 measured couplings of 45 centres: HSE06's median error in a coupling's size was 7%, with 65 within 30%. DD-PBE0's was 7%, r²SCAN's 10% and PBEsol's 19%. HSE06's median error in 16 measured quadrupole couplings' sizes was 8%, and 58 of 71 centres had the point group of their source's model. Signs weren't checked, and many of the measured values were read from abstracts or from others' tables. Another 8 measured centres have no finished calculation.", "known_error": "In tests in HSE06 on a few centres, the largest coupling of the atom with the most spin changed by up to 7% in a cell twice as large (5 centres, in SiC, AlN, Si₃N₄ and HfO₂), by up to 3% with a higher cutoff and finer grids (9 centres), and by under 1% when relaxed further (10). In the first two of those tests, weaker couplings changed by up to 11% and 6%. All of those were at the Γ point. For five more centres in smaller cells of InGaZnO₄, In₂O₃ and ZnO, three of them at a mean-value point, the higher cutoff and finer grids changed none by over 4%. In narrower gaps the spin reaches further, and the errors are larger: for Se⁺ in Si, in PBEsol, 512 sites on a mesh changed the nearest Si's coupling by about 20%, and a weaker one by over a factor of two. Each PAW file was tested on a few small radicals or free ions, against all-electron X2C in PySCF in the same functional, with the coupling's operator by our own code. Each isotope below has VASP's error in a for the worst test with s-like spin, and for the worst with pure p or d spin, whose a comes from polarisation alone, where there was such a test. Those errors are percentages of the all-electron HSE06 value, and a positive one lies on the side away from zero. With p or d spin, much of r²SCAN's and PBEsol's difference from HSE06 in a is this error in the core's treatment, so b and the atoms' spins compare the functionals more fairly. The field gradients weren't tested in that way. Quadrupole couplings of B, Zn, Ga, Ge and In may be somewhat off. Searching 61 defects again, with three times the random moves, found a lower state at 7 of their 183 stable charges (4%).", "definitions": "Couplings are for H = S·A·I, with the state's whole spin S, and include the sign of the isotope's magnetic moment. The isotropic part a is the contact term. The axial part b is half of the dipolar principal value of largest size, so an axial tensor has a + 2b along its axis and a − b across it. At g = 2, 28.0 MHz splits a line by 1 mT. Vzz is the electric field gradient's principal value of largest size, and η is |Vxx − Vyy|/|Vzz|. In the methods other than HSE06, b and Vzz are from the principal values whose axes lie nearest to HSE06's. An atom's spin is the net spin, in electrons, of all the space that is nearer to it than to any other atom, so a vacancy's is shared among its neighbours. The parts by angular momentum are those within its PAW sphere, which misses much of a diffuse orbital and can take in some of a neighbour's. Places are in Å from the defect's middle. They and the axes are in the Cartesian frame of the primitive cell below. A small v is a vacancy.", "notes": ["In the search this charge was never the lowest, at any Fermi level in the gap, so it would be seen only out of equilibrium, as after light or irradiation."], "structure_in_HSE06": {"in_words": "One La lies on a 7-fold site of Hf, with 7 O at 2.24 to 2.44 Å. One Y lies on a 7-fold site of Hf, with 7 O at 2.15 to 2.46 Å. Those two atoms are 3.89 Å apart.", "atoms_as_element_x_y_z_spin": ["La -1.41 1.32 0.23 0.03", "Y 1.41 -1.32 -0.23 -0.01", "O -0.55 -2.18 -0.43 0.00", "O 0.71 0.54 0.64 0.54", "O 2.11 -2.72 1.34 0.00", "O 2.56 -2.81 -1.42 0.00", "O -0.32 3.15 -0.48 0.00", "O 0.52 -0.43 -2.10 0.00", "O 3.01 0.00 -1.22 0.00", "O -2.33 -0.17 -1.29 0.00", "O -0.74 2.09 2.37 0.01", "O -2.73 -0.25 1.52 0.00", "O -3.16 2.60 1.33 0.01", "O -2.71 2.53 -1.45 0.01", "O 2.54 -0.04 1.55 0.38"]}, "spin_on_all_atoms_by_element": {"HSE06": {"Hf": -0.02, "La": 0.03, "O": 0.99, "Y": -0.01}, "DD-PBE0": {"Hf": -0.01, "La": 0.03, "O": 0.99, "Y": -0.01}, "r²SCAN": {"Hf": -0.01, "La": 0.03, "O": 0.99, "Y": -0.01}, "PBEsol": {"Hf": -0.01, "La": 0.04, "O": 0.97, "Y": -0.01}}, "isotopes": {"¹³⁹La": {"I": "7/2", "γ/2π_MHz/T": 6.061, "Q_barn": 0.2, "natural_abundance_percent": 99.91, "tests_on_radicals": {"with pure d spin": "none", "with s-like spin": {"all_electron_a_in_HSE06_MHz": 2920, "VASP's_error_percent": {"HSE06": -8, "r²SCAN": -11, "PBEsol": -17}}, "VASP's_error_in_b_in_HSE06_percent": -2}}, "⁸⁹Y": {"I": "1/2", "γ/2π_MHz/T": -2.095, "natural_abundance_percent": 100.0, "tests_on_radicals": {"with pure d spin": "none", "with s-like spin": {"all_electron_a_in_HSE06_MHz": -782, "VASP's_error_percent": {"HSE06": 3, "r²SCAN": 4, "PBEsol": 3}}, "VASP's_error_in_b_in_HSE06_percent": 8}}, "¹⁷O": {"I": "5/2", "γ/2π_MHz/T": -5.774, "Q_barn": -0.0256, "natural_abundance_percent": 0.038, "tests_on_radicals": {"with s-like spin": {"all_electron_a_in_HSE06_MHz": -275, "VASP's_error_percent": {"HSE06": 3, "r²SCAN": 15, "PBEsol": 6}}, "with pure p spin": {"all_electron_a_in_HSE06_MHz": -58.8, "VASP's_error_percent": {"HSE06": 5, "r²SCAN": 69, "PBEsol": 19}}, "VASP's_error_in_b_in_HSE06_percent": 2}}, "¹⁷⁷Hf": {"I": "7/2", "γ/2π_MHz/T": 1.728, "Q_barn": 3.37, "natural_abundance_percent": 18.6, "tests_on_radicals": {"with pure d spin": "none", "with s-like spin": {"all_electron_a_in_HSE06_MHz": 511, "VASP's_error_percent": {"HSE06": 10, "r²SCAN": 10, "PBEsol": 12}}, "VASP's_error_in_b_in_HSE06_percent": -7}}}, "about_the_shells": "No symmetry was imposed on the runs. The approximate point group has those of the crystal's operations that keep the nearby atoms within 0.07 Å (0.2 Å in a flexible network, if its bonds match), and the main spins and their couplings within 15%, in HSE06 or on a mesh if one was run. Spins and tensors are averaged over it, since the supercell and its k-point often have less symmetry than the defect. Where they split like nuclei by more than that, the group found is too low. A shell is the nuclei of one element that lie about as far from the defect's middle and whose principal values match within about 5% of the largest, by symmetry or by chance. Its values are their mean, and its place, neighbours and axis are those of one of them. Only the defect's own atoms, those with the most spin and the most strongly coupled are given, and none that lies nearly as close to the defect's image in the next cell. The values are for one frozen structure, whose spin can be gathered on fewer atoms than ESR finds. A real centre that hops or tunnels between like distortions shows their average, and one on another of the host's sites may differ.", "approximate_point_group": "C1", "shells": [{"nucleus": "¹³⁹La", "count": 1, "role": "the defect's own", "place_Å": "-1.41 1.32 0.23", "from_the_nearest_atom_with_the_most_spin_Å": 2.3, "neighbours": "7 O at 2.24 to 2.44 Å", "spin_on_each_atom": {"HSE06": 0.033, "DD-PBE0": 0.033, "r²SCAN": 0.034, "PBEsol": 0.037}, "spin_in_its_sphere_in_HSE06": {"s": 0.004, "p": 0.021, "d": 0.006, "f": 0.004}, "isotropic_a_MHz": {"HSE06": 173, "DD-PBE0": 170, "r²SCAN": 188, "PBEsol": 126}, "axial_b_MHz": {"HSE06": 53.4, "DD-PBE0": 53.8, "r²SCAN": 57.3, "PBEsol": 59.9}, "principal_values_in_HSE06_MHz": [280, 120, 119], "axis_of_b_in_HSE06": "0.92 -0.33 0.18"}, {"nucleus": "⁸⁹Y", "count": 1, "role": "the defect's own", "place_Å": "1.41 -1.32 -0.23", "from_the_nearest_atom_with_the_most_spin_Å": 2.17, "neighbours": "7 O at 2.15 to 2.46 Å", "spin_on_each_atom": {"HSE06": -0.008, "DD-PBE0": -0.008, "r²SCAN": -0.007, "PBEsol": -0.005}, "spin_in_its_sphere_in_HSE06": {"s": -0.002, "p": -0.004, "d": -0.01, "f": 0.001}, "isotropic_a_MHz": {"HSE06": 8.01, "DD-PBE0": 7.66, "r²SCAN": 6.45, "PBEsol": 5.2}, "axial_b_MHz": {"HSE06": -0.54, "DD-PBE0": -0.54, "r²SCAN": -0.57, "PBEsol": -0.6}, "principal_values_in_HSE06_MHz": [8.83, 8.28, 6.93], "axis_of_b_in_HSE06": "-0.61 0.78 -0.15"}, {"nucleus": "¹⁷O", "count": 1, "role": "the one with the most spin in HSE06", "place_Å": "0.71 0.54 0.64", "neighbours": "1 Hf at 2.06 Å, 1 O at 2.13 Å, 1 Y at 2.17 Å and 1 La at 2.30 Å", "spin_on_each_atom": {"HSE06": 0.544, "DD-PBE0": 0.537, "r²SCAN": 0.504, "PBEsol": 0.447}, "spin_in_its_sphere_in_HSE06": {"s": 0.01, "p": 0.473}, "isotropic_a_MHz": {"HSE06": -53.5, "DD-PBE0": -50.0, "r²SCAN": -77.8, "PBEsol": -33.5}, "core's_part_of_a_in_HSE06_MHz": 76.6, "axial_b_MHz": {"HSE06": -89.2, "DD-PBE0": -88.1, "r²SCAN": -83.4, "PBEsol": -71.5}, "principal_values_in_HSE06_MHz": [-232, 36.4, 35.0], "axis_of_b_in_HSE06": "0.90 -0.28 0.34", "quadrupole_coupling_eQVzz/h_MHz": {"HSE06": -9.72, "DD-PBE0": -9.55, "r²SCAN": -8.68, "PBEsol": -7.28}, "η_in_HSE06": 0.23}, {"nucleus": "¹⁷O", "count": 1, "place_Å": "2.55 -0.04 1.55", "from_the_nearest_atom_with_the_most_spin_Å": 2.13, "neighbours": "1 O at 2.13 Å, 3 Hf at 2.20 to 2.21 Å and 1 Y at 2.46 Å", "spin_on_each_atom": {"HSE06": 0.385, "DD-PBE0": 0.384, "r²SCAN": 0.37, "PBEsol": 0.351}, "spin_in_its_sphere_in_HSE06": {"s": 0.011, "p": 0.331}, "isotropic_a_MHz": {"HSE06": -69.1, "DD-PBE0": -66.0, "r²SCAN": -83.2, "PBEsol": -47.6}, "core's_part_of_a_in_HSE06_MHz": 54.0, "axial_b_MHz": {"HSE06": -63.2, "DD-PBE0": -63.0, "r²SCAN": -60.6, "PBEsol": -55.2}, "principal_values_in_HSE06_MHz": [-195, -6.03, -5.76], "axis_of_b_in_HSE06": "0.88 -0.13 0.46", "quadrupole_coupling_eQVzz/h_MHz": {"HSE06": -5.93, "DD-PBE0": -5.92, "r²SCAN": -5.51, "PBEsol": -4.97}, "η_in_HSE06": 0.22}, {"nucleus": "¹⁷⁷Hf", "count": 1, "place_Å": "0.97 1.06 2.62", "from_the_nearest_atom_with_the_most_spin_Å": 2.06, "neighbours": "7 O at 2.01 to 2.33 Å", "spin_on_each_atom": {"HSE06": -0.015, "DD-PBE0": -0.014, "r²SCAN": -0.013, "PBEsol": -0.01}, "spin_in_its_sphere_in_HSE06": {"s": -0.001, "d": -0.015}, "isotropic_a_MHz": {"HSE06": -25.3, "DD-PBE0": -24.3, "r²SCAN": -21.3, "PBEsol": -16.4}, "axial_b_MHz": {"HSE06": -1.07, "DD-PBE0": -1.06, "r²SCAN": -1.05, "PBEsol": -1.01}, "principal_values_in_HSE06_MHz": [-27.5, -25.2, -23.3]}, {"nucleus": "¹⁷⁷Hf", "count": 1, "place_Å": "3.17 -1.64 2.92", "from_the_nearest_atom_with_the_most_spin_Å": 4.0, "neighbours": "7 O at 2.03 to 2.30 Å", "spin_on_each_atom": {"HSE06": 0.006, "DD-PBE0": 0.006, "r²SCAN": 0.005, "PBEsol": 0.007}, "spin_in_its_sphere_in_HSE06": {"p": 0.002, "d": 0.003}, "isotropic_a_MHz": {"HSE06": 7.58, "DD-PBE0": 7.56, "r²SCAN": 5.27, "PBEsol": 3.95}, "axial_b_MHz": {"HSE06": 3.33, "DD-PBE0": 3.38, "r²SCAN": 3.39, "PBEsol": 3.66}, "principal_values_in_HSE06_MHz": [14.2, 4.29, 4.22], "axis_of_b_in_HSE06": "0.10 -0.66 0.74"}, {"nucleus": "¹⁷O", "count": 1, "place_Å": "-3.16 2.60 1.33", "from_the_nearest_atom_with_the_most_spin_Å": 4.44, "neighbours": "3 Hf at 2.13 to 2.21 Å and 1 La at 2.43 Å", "spin_on_each_atom": {"HSE06": 0.011, "DD-PBE0": 0.012, "r²SCAN": 0.018, "PBEsol": 0.024}, "spin_in_its_sphere_in_HSE06": {"p": 0.01}, "isotropic_a_MHz": {"HSE06": -3.36, "DD-PBE0": -3.3, "r²SCAN": -4.45, "PBEsol": -2.92}, "core's_part_of_a_in_HSE06_MHz": 1.72, "axial_b_MHz": {"HSE06": -2.14, "DD-PBE0": -2.21, "r²SCAN": -3.19, "PBEsol": -3.9}, "principal_values_in_HSE06_MHz": [-7.63, -1.25, -1.2], "axis_of_b_in_HSE06": "0.67 -0.58 -0.46", "quadrupole_coupling_eQVzz/h_MHz": {"HSE06": 0.96, "DD-PBE0": 0.94, "r²SCAN": 0.84, "PBEsol": 0.76}, "η_in_HSE06": 0.44}, {"nucleus": "¹⁷⁷Hf", "count": 1, "place_Å": "3.55 1.45 0.26", "from_the_nearest_atom_with_the_most_spin_Å": 3.0, "neighbours": "7 O at 2.04 to 2.22 Å", "spin_on_each_atom": {"HSE06": -0.005, "DD-PBE0": -0.005, "r²SCAN": -0.005, "PBEsol": -0.004}, "spin_in_its_sphere_in_HSE06": {"d": -0.004}, "isotropic_a_MHz": {"HSE06": -6.62, "DD-PBE0": -6.48, "r²SCAN": -6.71, "PBEsol": -6.02}, "axial_b_MHz": {"HSE06": -0.35, "DD-PBE0": -0.34, "r²SCAN": -0.38, "PBEsol": -0.29}, "principal_values_in_HSE06_MHz": [-7.32, -6.43, -6.11], "axis_of_b_in_HSE06": "0.54 0.70 -0.46"}], "agreement_between_methods": {"about": "Each is against HSE06. The overlap is 1 − Σ|s − s′|/Σ(|s| + |s′|) over all atoms, and is 1 where their spins are the same. The counts and the mean are over the shells above that have a principal value of 5 MHz or more in HSE06, and the mean is of the changes' sizes, in the principal value whose axis lies nearest to that of HSE06's largest. DD-PBE0 has nearly HSE06's share of exact exchange in this host, so their agreement is little test.", "DD-PBE0": {"overlap_of_the_atoms'_spins": 0.99, "shells_with_the_same_sign_of_a": "8 of 8", "same_strongest_shell": true, "mean_change_in_the_largest_principal_value_percent": 2}, "r²SCAN": {"overlap_of_the_atoms'_spins": 0.95, "shells_with_the_same_sign_of_a": "8 of 8", "same_strongest_shell": true, "mean_change_in_the_largest_principal_value_percent": 14}, "PBEsol": {"overlap_of_the_atoms'_spins": 0.88, "shells_with_the_same_sign_of_a": "8 of 8", "same_strongest_shell": true, "mean_change_in_the_largest_principal_value_percent": 24}}, "host_crystal": {"space_group": "P2_1/c", "primitive_cell_Å": ["5.1136 0.0000 -0.0068", "0.0000 5.1816 0.0000", "-0.8647 0.0000 5.2237"], "supercell_matrix": [[-1, 2, -1], [1, 2, 1], [2, -1, -1]], "nearest_image_Å": 12.4}, "run_times": ["a rough start in PBEsol or PBEsol+U, an HSE06 relaxation, and the couplings in HSE06 and then in the three other methods, in VASP (144 atoms): 10,323 s on 16 vCPUs (Intel Xeon)."]}